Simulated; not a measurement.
{"formula": "LaCeBeN3", "space_group": "P2_1/m", "property": "refractive index and optical absorption", "method": {"name": "r²SCAN by independent particles, moved to HSE06's gap, without excitons, local fields, phonons or spin–orbit coupling", "program": "dft", "known_error": "In our tests on 54 crystals with direct gaps over 1.2 eV, it missed the refractive index measured below the gap by 3% on average, while Abbe numbers were about a quarter too high, and absorption near the edge was often only half the measured."}, "notes": ["The onsets share the error of HSE06's gap. In our three tests on gaps that end in an empty f level, HSE06 without spin–orbit coupling lay 0 to 1.1 eV above the measured optical gap."], "caution": "Some of these results are doubtful; see the notes after them.", "values": {"refractive_index_at_long_wavelengths": 2.86, "electronic_permittivity": 8.15, "refractive_index_at_589_nm": 3.41, "refractive_index_at_589_nm_by_polarisation": {"at 36° from c": 3.28, "at 46° from a": 3.41, "along b": 3.54}, "birefringence_at_long_wavelengths": 0.146, "birefringence_at_589_nm": 0.263, "abbe_number": null, "onset_of_direct_absorption_at_1_per_μm_eV": 1.86, "onset_above_band_gap_eV": 0.42, "onset_of_direct_absorption_at_10_per_μm_eV": 2.3, "direct_absorption_at_589_nm_per_μm": 3.2, "efficiency_of_an_ideal_solar_cell_0.5_μm_thick_by_direct_absorption_percent": 20.4}, "structure": {"cell": {"a": 6.984, "b": 3.428, "c": 7.403, "beta": 100.1}, "sites": [["La", "2e", 0.2145, 0.25, 0.1714], ["Ce", "2e", 0.1887, 0.25, 0.6537], ["Be", "2e", 0.6005, 0.25, 0.0715], ["N", "2e", 0.4921, 0.25, 0.8504], ["N", "2e", 0.8467, 0.25, 0.1254], ["N", "2e", 0.8509, 0.25, 0.5808]], "relaxed_in": "r²SCAN", "starting_structure": "a calculated one from the Alexandria database"}, "ground_state": {"method": "r²SCAN", "program": "dft", "energy_above_hull_meV_per_atom": 20, "magnetic_order": "none"}, "notes_on_the_results": {"notes": ["Every transition is moved up by 0.45 eV, which makes the least direct gap 1.56 eV, as in HSE06. The band gap in HSE06 is 1.44 eV, and without phonons nothing is absorbed between the two.", "The transition across r²SCAN's least direct gap, at Γ, is forbidden or nearly so: its Kane energy 2|p|²/m is under 0.01 eV. The first transition at that point whose mean Kane energy is 1 eV or more lies 0.65 eV higher.", "Direct absorption that is under 1 per μm, but can still matter in a thick piece, begins at the least direct gap of 1.56 eV.", "Some polarisation reaches 1 per μm at 1.81 eV, and at 2.00 eV all of them do, a spread of 0.19 eV. The first polarisation lies at 44° from c and the last along b, 90° apart.", "Up to 9 eV, the mean ε₂, smoothed by 0.1 eV, has peaks of 8.5 at 3.1 eV and 7.0 at 4.9 eV.", "Light of 589 nm lies above the direct gap, so the index there is the real part of a complex one, which we haven't tested and which can change fast with the wavelength. The mean index rises by 0.2996 from 656 to 486 nm, for an Abbe number of 8.1, which doesn't count, since the crystal absorbs at or near those wavelengths.", "Sunlight (AM1.5G) offers 31.3 mA/cm² above the band gap of 1.44 eV, of which a film 500 nm thick on a mirror, with no reflection at its front, absorbs 19.7 by direct transitions. With only the radiative loss of a perfect absorber with that gap, a film's efficiency would be 20.4%.", "r²SCAN misplaces the f levels of La and Ce, so the transitions from or to them are unreliable.", "The remaining notes are on the crystal's structure and ground state.", "At its size, the gap in r²SCAN is typically 20 to 40% too narrow, by our tests, and can be under half the real one."]}, "run_times": {"this_property": ["HSE06 single point with band energies (12 atoms, 96 k-points, bands at 5 k-points): 4.2 min on 16 vCPUs (Intel Xeon).", "r²SCAN single point with independent-particle optics (12 atoms, 90 k-points, 45-point k-mesh for the optics, 126 bands, k·p interpolation between the k-points): 56 s on 4 vCPUs (Intel Xeon).", "r²SCAN single point with independent-particle optics (12 atoms, 90 k-points, 1 k-point for the optics, 65 empty bands): 48 s on 4 vCPUs (Intel Xeon).", "Together these used 74 vCPU-minutes."]}}